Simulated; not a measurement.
{"formula": "Ni2In3", "space_group": "P-3m1", "property": "orbital make-up of the electronic states", "method": {"name": "r²SCAN, with Löwdin's projections of the states", "program": "our DFT code", "known_error": "In our tests on 61 crystals, our DFT code and VASP agreed within 0.05 eV on a centre and 1 point on a share nine times in ten, but another choice of orbitals often changes a share by 10 to 60% of itself, and typically moves a centre by 0.1 eV, or by 0.3 for an early metal's d and 0.7 for a metal's p."}, "notes": ["Our DFT code projects the states on free atoms' orbitals, made orthogonal by Löwdin's method, and our own script averages over energy, so counts and shares are approximate.", "A shell's centre is the mean energy of the middle 80% of its filled states, over all its element's atoms, and its marks are the means around their 10% and 90% points. Its count includes its share of the bonds, so a formally empty shell has one too.", "Energies are from the Fermi level, and states are counted down to −12 eV, or −17 for In 5s and In 5p. A shell may have gaps between its marks, so its centre is a mean and needn't be a level. Weight in a distant band can pull a mark far out, and the centre too.", "Densities of states are of both spins, and are converged to about 5%, except beside narrow peaks and in dips. Those at the Fermi level are averaged over about 0.1 eV, so beside a steep edge they take in its tail.", "The rest of the states lies in shells that aren't named, such as most elements' outer s, or in no orbital, as between the atoms. Most metals' empty p shells aren't projected on, so their neighbours' counts and shares take in part of that weight.", "These states are calculated without spin–orbit coupling, which would split In 5p."], "structure": {"cell": {"a": 4.384, "c": 5.286}, "sites": [["Ni", "2d", "1/3", "2/3", 0.1413], ["In", "1a", 0, 0, 0], ["In", "2d", "1/3", "2/3", 0.6466]], "relaxed_in": "r²SCAN", "starting_structure": "a measured one from the Crystallography Open Database"}, "values": {"filled_shells": {"Ni 3d": {"electrons_per_atom": 8.9, "centre_eV": -1.79, "lower_mark_eV": -3.0, "upper_mark_eV": -0.9}, "In 5s": {"electrons_per_atom": 1.1, "centre_eV": -6.19, "lower_mark_eV": -9.3, "upper_mark_eV": -2.8}, "In 5p": {"electrons_per_atom": 2.2, "centre_eV": -3.67, "lower_mark_eV": -7.9, "upper_mark_eV": -0.9}}, "states_at_the_fermi_level_per_eV_per_atom": 0.31, "mean_states_per_eV_per_atom_in_ranges_from_the_fermi_level": {"−1.5 to 0 eV": 1.14, "−0.3 to 0 eV": 0.33, "0 to 0.3 eV": 0.28, "0 to 1.5 eV": 0.28}, "shares_at_the_fermi_level_percent": {"Ni 3d": 50, "In 5p": 38, "In 5s": 7, "the rest": 6}, "states_at_the_fermi_level_per_eV_per_atom_of_its_element": {"Ni 3d": 0.39, "In 5s": 0.034, "In 5p": 0.2}}, "ground_state": {"method": "r²SCAN", "program": "our DFT code", "energy_above_hull_meV_per_atom": 0, "magnetic_order": "none"}, "notes_on_the_results": {"notes": ["Within 1.5 eV of the Fermi level the density of states, per eV and atom and averaged over about 0.1 eV, is highest (3.68) at −1.45 eV. It stays above half of that from −1.83 to −1.27 eV. Within 1.5 eV of the Fermi level it is lowest (0.21) at +0.85 eV."]}, "run_times": {"this_property": ["Our DFT code, r²SCAN single point with density of states (5 atoms, 567 k-points, 3,757-point k-mesh for the density of states): 52 s on 4 vCPUs (Intel Xeon)."]}}